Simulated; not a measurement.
{"formula": "Zr5Sn2C3", "space_group": "R-3m", "property": "Mössbauer parameters", "of": {"nucleus": "119Sn"}, "method": {"name": "r²SCAN", "program": "dft", "known_error": "In our tests its isomer shifts missed 27 measured ones by 0.12 mm/s on average, and its splittings were typically a quarter off, and too large for tin(II)."}, "notes": ["The parameters are for atoms at rest. Velocities are for the γ ray of 23.87 keV. The splitting has the sign of eQVzz, for the excited level's tabulated quadrupole moment Q of −132 mb (Stone, IAEA, INDC(NDS)-0833, 2021).", "The isomer shift is against CaSnO₃ or SnO₂, from the density at the nucleus by a straight line that is fitted to the measured shifts of 27 sites. How well it ranks similar crystals hasn't been tested.", "Spin–orbit coupling is left out, which can move the gradients at and beside Sn. In our tests it moved some heavy elements' by next to nothing, and Bi's in Bi₂Se₃ by over half."], "structure": {"cell": {"a": 3.376, "c": 51.924}, "sites": [["Zr", "3a", 0, 0, 0], ["Zr", "6c", 0, 0, 0.1905], ["Zr", "6c", 0, 0, 0.2838], ["Sn", "6c", 0, 0, 0.0961], ["C", "3b", 0, 0, 0.5], ["C", "6c", 0, 0, 0.3603]], "relaxed_in": "r²SCAN", "starting_structure": "a calculated one, made by putting other elements into a structure from the Materials Project or the Crystallography Open Database and relaxing it with the learned potential PET-OMat"}, "values": {"sites": {"Sn": {"isomer_shift_mm_per_s": 2.08, "quadrupole_splitting_mm_per_s": 2.6, "Vzz_1e21_V_per_m2": -31.4, "asymmetry": 0, "Vzz_axis": "along c"}}}, "ground_state": {"method": "r²SCAN", "program": "dft", "energy_above_hull_meV_per_atom": 0, "magnetic_order": "none"}, "notes_on_the_results": {"notes": ["By Löwdin's projections, Sn's valence shell holds 1.46 s and 2.87 p electrons, of which the p orbital along the axis of Vzz holds 1.22 electrons, and the two across it 0.82 each on average. These counts move charge from anions to cations, so they compare only between sites with like neighbours, and to about 0.03 electron. In our tests such counts followed large changes of a gradient, but not always those of about 10%. In a few test crystals an s electron was worth about +3.6 mm/s of shift, and a p electron −0.4."]}, "run_times": {"this_property": ["r²SCAN single point with electric field gradients, 2 runs (10 atoms): 9 s (1,323 k-points) and 18 s (2,704 k-points) on 16 vCPUs (AMD EPYC).", "r²SCAN single point (10 atoms, 529 k-points): 21 s on 4 vCPUs (AMD EPYC).", "Together these used 8.6 vCPU-minutes."]}}